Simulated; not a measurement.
{"series": "Permittivity and gap: anatase TiO₂, as a (hkl) film at +2% biaxial strain", "what_changes": "the film's plane", "about": "These values are gathered from the members' own records, and the series may have further members that aren't given here. A pair of members is compared in the methods that have both. The methods disagree on it if two put it in opposite orders, each by more than any stated margin, and it's otherwise too close to tell if one is within that margin. Signs are counted likewise. A percentage is null where the mean size is within the margin. Agreement between methods doesn't show that they're right.", "quantities": [{"quantity": "1000 over the static permittivity normal to the film", "methods_and_checks": ["DFT in VASP at 0 K, in small ordered cells, from structures that the learned potential PET-MAD proposed. Each functional has its own relaxations. A ferroelectric cell's permittivity is that of one frozen domain. So a dopant or strain that makes it more polar can lower it here, and yet raise it at room temperature, by bringing the Curie point nearer. No such permittivity has a check against measurements. Of the checks against measurements that bear on such cells, r²SCAN+rVV10 passed 1 and missed 3, as the members' records say."], "members": [{"member": "(001)", "r²SCAN+rVV10": 37.6, "PBEsol": 35.4, "LDA": 37.8}, {"member": "(100)", "r²SCAN+rVV10": 20.4, "PBEsol": 19.3, "LDA": 22.5}, {"member": "(101)", "r²SCAN+rVV10": 21.5, "PBEsol": 20.1, "LDA": 23.6}, {"member": "(112)", "r²SCAN+rVV10": 20.6, "PBEsol": 18.9, "LDA": 22.9}], "agreement": {"margin": 0.5, "all methods": {"on_each_member's_sign": {"agree": 4, "disagree": 0}, "on_each_pair's_order": {"agree": 5, "disagree": 0, "too_close_to_tell": 1}}, "PBEsol against r²SCAN+rVV10": {"on_each_member's_sign": {"agree": 4, "disagree": 0}, "on_each_pair's_order": {"agree": 5, "disagree": 0, "too_close_to_tell": 1}, "mean_difference": -1.6, "mean_absolute_difference_as_percent_of_the_mean_size": 6.4, "mean_absolute_difference_in_changes_between_members_as_percent_of_their_mean_size": 6.9}, "LDA against r²SCAN+rVV10": {"on_each_member's_sign": {"agree": 4, "disagree": 0}, "on_each_pair's_order": {"agree": 5, "disagree": 0, "too_close_to_tell": 1}, "mean_difference": 1.67, "mean_absolute_difference_as_percent_of_the_mean_size": 6.7, "mean_absolute_difference_in_changes_between_members_as_percent_of_their_mean_size": 12.0}}}, {"quantity": "1000 over the mean static permittivity", "methods_and_checks": ["DFT in VASP at 0 K, in small ordered cells, from structures that the learned potential PET-MAD proposed. Each functional has its own relaxations. A ferroelectric cell's permittivity is that of one frozen domain. So a dopant or strain that makes it more polar can lower it here, and yet raise it at room temperature, by bringing the Curie point nearer. No such permittivity has a check against measurements. Of the checks against measurements that bear on such cells, r²SCAN+rVV10 passed 1 and missed 3, as the members' records say."], "members": [{"member": "(001)", "r²SCAN+rVV10": 12.1, "PBEsol": 10.2, "LDA": 14.2}, {"member": "(100)", "r²SCAN+rVV10": 18.0, "PBEsol": 16.1, "LDA": 19.6}, {"member": "(101)", "r²SCAN+rVV10": 17.3, "PBEsol": 15.4, "LDA": 19.0}, {"member": "(112)", "r²SCAN+rVV10": 18.8, "PBEsol": 17.3, "LDA": 20.8}], "agreement": {"margin": 0.4, "all methods": {"on_each_member's_sign": {"agree": 4, "disagree": 0}, "on_each_pair's_order": {"agree": 6, "disagree": 0}}, "PBEsol against r²SCAN+rVV10": {"on_each_member's_sign": {"agree": 4, "disagree": 0}, "on_each_pair's_order": {"agree": 6, "disagree": 0}, "mean_difference": -1.8, "mean_absolute_difference_as_percent_of_the_mean_size": 10.9, "mean_absolute_difference_in_changes_between_members_as_percent_of_their_mean_size": 5.8}, "LDA against r²SCAN+rVV10": {"on_each_member's_sign": {"agree": 4, "disagree": 0}, "on_each_pair's_order": {"agree": 6, "disagree": 0}, "mean_difference": 1.85, "mean_absolute_difference_as_percent_of_the_mean_size": 11.2, "mean_absolute_difference_in_changes_between_members_as_percent_of_their_mean_size": 8.7}}}, {"quantity": "the permittivity between fields of ±1 MV/cm normal to the film", "methods_and_checks": ["DFT in VASP at 0 K, in small ordered cells, from structures that the learned potential PET-MAD proposed. Each functional has its own relaxations. Of the checks against measurements that bear on such cells, r²SCAN+rVV10 passed none and missed 1, as the members' records say."], "members": [{"member": "(001)", "r²SCAN+rVV10": 26.6, "PBEsol": 28.2, "LDA": 26.4}, {"member": "(100)", "r²SCAN+rVV10": 48.7, "PBEsol": 51.6, "LDA": 44.5}, {"member": "(101)", "r²SCAN+rVV10": 46.4, "PBEsol": 49.4, "LDA": 42.2}, {"member": "(112)", "r²SCAN+rVV10": 48.2, "PBEsol": 52.8, "LDA": 43.7}], "agreement": {"margin": 1.3, "all methods": {"on_each_member's_sign": {"agree": 4, "disagree": 0}, "on_each_pair's_order": {"agree": 5, "disagree": 0, "too_close_to_tell": 1}}, "PBEsol against r²SCAN+rVV10": {"on_each_member's_sign": {"agree": 4, "disagree": 0}, "on_each_pair's_order": {"agree": 5, "disagree": 0, "too_close_to_tell": 1}, "mean_difference": 3.02, "mean_absolute_difference_as_percent_of_the_mean_size": 7.1, "mean_absolute_difference_in_changes_between_members_as_percent_of_their_mean_size": 13.4}, "LDA against r²SCAN+rVV10": {"on_each_member's_sign": {"agree": 4, "disagree": 0}, "on_each_pair's_order": {"agree": 5, "disagree": 0, "too_close_to_tell": 1}, "mean_difference": -3.28, "mean_absolute_difference_as_percent_of_the_mean_size": 7.7, "mean_absolute_difference_in_changes_between_members_as_percent_of_their_mean_size": 18.9}}}, {"quantity": "the gap, in eV", "methods_and_checks": ["DFT in VASP at 0 K, in small ordered cells, from structures that the learned potential PET-MAD proposed. Each functional has its own relaxations, but for the hybrids and any G₀W₀, which are on the r²SCAN+rVV10 structures. Of the checks against measurements that bear on such cells, HSE06 passed 1 and missed none, as the members' records say."], "members": [{"member": "(001)", "r²SCAN+rVV10": 2.36, "PBEsol": 1.96, "LDA": 1.91, "HSE06": 3.5, "dielectric-dependent hybrid": 3.29}, {"member": "(100)", "r²SCAN+rVV10": 2.59, "PBEsol": 2.19, "LDA": 2.17, "HSE06": 3.73, "dielectric-dependent hybrid": 3.54, "G₀W₀": 3.94}, {"member": "(101)", "r²SCAN+rVV10": 2.57, "PBEsol": 2.17, "LDA": 2.15, "HSE06": 3.71, "dielectric-dependent hybrid": 3.52, "G₀W₀": 3.89}, {"member": "(112)", "r²SCAN+rVV10": 2.51, "PBEsol": 2.12, "LDA": 2.09, "HSE06": 3.65, "dielectric-dependent hybrid": 3.45, "G₀W₀": 3.84}], "agreement": {"margin": 0.02, "all methods": {"on_each_member's_sign": {"agree": 4, "disagree": 0}, "on_each_pair's_order": {"agree": 5, "disagree": 0, "too_close_to_tell": 1}}, "PBEsol against r²SCAN+rVV10": {"on_each_member's_sign": {"agree": 4, "disagree": 0}, "on_each_pair's_order": {"agree": 5, "disagree": 0, "too_close_to_tell": 1}, "mean_difference": -0.397, "mean_absolute_difference_as_percent_of_the_mean_size": 15.9, "mean_absolute_difference_in_changes_between_members_as_percent_of_their_mean_size": 4.0}, "LDA against r²SCAN+rVV10": {"on_each_member's_sign": {"agree": 4, "disagree": 0}, "on_each_pair's_order": {"agree": 5, "disagree": 0, "too_close_to_tell": 1}, "mean_difference": -0.427, "mean_absolute_difference_as_percent_of_the_mean_size": 17.0, "mean_absolute_difference_in_changes_between_members_as_percent_of_their_mean_size": 12.0}, "HSE06 against r²SCAN+rVV10": {"on_each_member's_sign": {"agree": 4, "disagree": 0}, "on_each_pair's_order": {"agree": 5, "disagree": 0, "too_close_to_tell": 1}, "mean_difference": 1.14, "mean_absolute_difference_as_percent_of_the_mean_size": 45.5, "mean_absolute_difference_in_changes_between_members_as_percent_of_their_mean_size": 0.0}, "dielectric-dependent hybrid against r²SCAN+rVV10": {"on_each_member's_sign": {"agree": 4, "disagree": 0}, "on_each_pair's_order": {"agree": 5, "disagree": 0, "too_close_to_tell": 1}, "mean_difference": 0.943, "mean_absolute_difference_as_percent_of_the_mean_size": 37.6, "mean_absolute_difference_in_changes_between_members_as_percent_of_their_mean_size": 9.3}, "G₀W₀ against r²SCAN+rVV10": {"on_each_member's_sign": {"agree": 3, "disagree": 0}, "on_each_pair's_order": {"agree": 2, "disagree": 0, "too_close_to_tell": 1}, "mean_difference": 1.33, "mean_absolute_difference_as_percent_of_the_mean_size": 52.2, "mean_absolute_difference_in_changes_between_members_as_percent_of_their_mean_size": 37.5}}}]}